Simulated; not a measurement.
{"formula": "Ba2Mg0.75Zn0.25TeO6", "space_group": "Fm-3m", "property": "random alloy", "of": {"alloy": "Ba2Mg1-xZnxTeO6", "x": 0.25}, "method": {"name": "r²SCAN on a special quasirandom cell of 120 atoms, at 0 K and without the entropy of mixing; the gap is HSE06's without spin–orbit coupling, self-consistent on one k-point, plus what a dense mesh adds in the end members, and with degenerate band edges averaged", "program": "The DFT code, and icet 4.0 for the arrangement", "known_error": "In our tests on 31 oxides and halides of Zn, Cd, Ga, In, Ge, Sn or Sb, HSE06's gap was nearly always narrower than the measured one, by 0.55 eV on average."}, "notes": ["In our tests two codes' mixing energies differed by up to 1.3 meV per atom, which here would be 0.07 eV in the interaction parameter.", "The cell holds only 3 Zn atoms, so it is a rough stand-in for a random alloy, above all for the bowing.", "The distances are means over each shared site's 6 nearest atoms."], "structure": {"cell": {"a": 8.14}, "sites": [["Ba", "8c", 0.25, 0.25, 0.25], [{"Mg": 0.75, "Zn": 0.25}, "4a", 0, 0, 0], ["Te", "4b", 0.5, 0.5, 0.5], ["O", "24e", 0.2617, 0, 0]], "relaxed_in": "r²SCAN", "starting_structure": "one between the relaxed Ba2MgTeO6 and Ba2ZnTeO6, both begun in the structure of Ba2MgTeO6, which is a calculated one from the Materials Cloud three-dimensional crystals database, as copied in the data set Massive Atomic Diversity"}, "values": {"band_gap_eV": 3.53, "band_gap_with_spin_orbit_eV": 3.54, "gap_type": "direct", "valence_top_at": "Γ", "conduction_bottom_at": "Γ", "bowing_at_this_x_eV": 0.42, "end_members_gaps_in_this_structure_eV": {"Ba2MgTeO6": 3.94, "Ba2ZnTeO6": 2.62}, "mixing_energy_meV_per_atom": -0.2, "interaction_parameter_eV_per_shared_site": -0.01, "formation_energy_eV_per_atom": -2.443, "density_g_per_cm3": 6.56, "volume_Å3_per_atom": 13.48, "volume_above_vegards_law_percent": 0.0, "mean_nearest_neighbour_distances_Å": {"Mg–O": 2.13, "Zn–O": 2.13}}, "ground_state": {"method": "r²SCAN", "program": "dft", "energy_above_hull_meV_per_atom": 0}, "notes_on_the_results": {"notes": ["The structure is the supercell's average, in Ba2MgTeO6's symmetry, and the atoms lie up to 0.02 Å from its sites. A learned potential took the relaxation's first steps, and DFT finished it.", "The formation energy is relative to bcc Ba, hcp Mg, hcp Zn, trigonal Te and O₂ molecules."]}, "run_times": {"this_property": ["r²SCAN single point, 3 runs (10 atoms): from 3 s (4×4×4 k-mesh) to 15 s (4×4×4 k-mesh, spin-polarised) on 4 vCPUs, summing to 23 s.", "r²SCAN relaxation (10 atoms, 4×4×4 k-mesh, 5 steps): 7 s on 4 vCPUs (Intel Xeon Platinum 8375C).", "r²SCAN single point with band energies, 2 runs (10 atoms, 4×4×4 k-mesh): 4 s (bands at 2 k-points) and 9 s (bands at 32 k-points) on 4 vCPUs (AMD EPYC 9R45).", "r²SCAN+SOC single point with band energies (10 atoms, 4×4×4 k-mesh, bands at 7 k-points): 7 s on 4 vCPUs (AMD EPYC 9R45).", "The learned potential PET-MAD, first guess at the structure, which DFT may not use (10 atoms): 15 s on 4 vCPUs (AMD EPYC).", "r²SCAN single point, 4 runs (10 atoms): from 8 s (4×4×4 k-mesh, spin-polarised) to 12 s (96 k-points) on 4 vCPUs (AMD EPYC), summing to 41 s.", "r²SCAN relaxation (10 atoms, 4×4×4 k-mesh, 4 steps): 9 s on 4 vCPUs (AMD EPYC).", "r²SCAN relaxation (120 atoms, 2×2×2 k-mesh, 4 steps): 70 s on 16 vCPUs (AMD EPYC).", "r²SCAN single point with band energies, 4 runs (10 atoms): from 5 s (4×4×4 k-mesh, bands at 2 k-points) to 9 s (4×4×4 k-mesh, bands at 32 k-points) on 4 vCPUs (AMD EPYC), summing to 26 s.", "r²SCAN single point with band energies (120 atoms, 1 k-point, bands at 1 k-point): 18 s on 16 vCPUs (AMD EPYC).", "The learned potential PET-MAD, relaxations of the shaken end members, with the choice of their supercell (120 atoms): 91 s on 4 vCPUs (AMD EPYC).", "HSE06 single point with band energies, 4 runs (10 atoms, bands at 1 k-point): from 7 s (4×4×4 k-mesh) to 13 s (12 k-points) on 16 vCPUs (AMD EPYC), summing to 40 s.", "icet and the learned potential PET-MAD, search for a special quasirandom structure, and its relaxation to start DFT from (120 atoms): 40 s on 4 vCPUs (AMD EPYC).", "r²SCAN+SOC single point with band energies, 2 runs (10 atoms, 12 k-points, bands at 1 k-point): 9 to 11 s each on 4 vCPUs (AMD EPYC).", "HSE06 single point with unfolded bands (120 atoms, 1 k-point, bands at 1 k-point): 20 min on 16 vCPUs (AMD EPYC).", "Together these used 6.3 vCPU-hours.", "Of these, the runs added for a random alloy's supercell (methods run: r²SCAN, a learned potential, HSE06, r²SCAN+SOC) used 6.3 vCPU-hours.", "A calculation may also rest on runs that weren't added for it.", "Its runs, timed or not, include those on its pure end members."]}}